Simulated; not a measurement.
{"series": "Loss of H from InHₙ as a radical, in the gas", "what_changes": "the number of ligands, n", "about": "These values are gathered from the members' own records, and the series may have further members that aren't given here. A pair of members is compared in the methods that have both. The methods disagree on it if two put it in opposite orders, each by more than any stated margin, and it's otherwise too close to tell if one is within that margin. Signs are counted likewise. A percentage is null where the mean size is within the margin. Agreement between methods doesn't show that they're right.", "quantities": [{"quantity": "the reaction's enthalpy at 298 K, in kJ/mol", "methods_and_checks": ["Single points, in Gaussian bases, on PBE0-D3(BJ) structures, with shared vibrational and spin–orbit terms. CCSD(T) is in a triple-zeta basis, with MP2's correction to quadruple zeta. A member may never have been made. The check that follows covers only the members that are marked as within it. On 36 measured main-group bond enthalpies (nearly all to H, halogens or alkyls, and none of them to Ga or In), ωB97M-V is off by a mean of 10 kJ/mol (3.1%), and passes the marks that were set beforehand."], "members": [{"member": "InH3", "ωB97M-V": 303.3, "PBE0-D3(BJ)": 288.2, "r²SCAN-D4": 289.4, "ωB97M(2)": 301.5, "CCSD(T)": 301.3}, {"member": "InH2", "ωB97M-V": 147.4, "PBE0-D3(BJ)": 144.1, "r²SCAN-D4": 158.0, "ωB97M(2)": 143.4, "CCSD(T)": 133.7}, {"member": "InH", "note": "In has a degenerate ground state, whose spin–orbit lowering (about 19 kJ/mol to first order) is treated only roughly, and may be missed in part or wholly. Every method shares that error.", "ωB97M-V": 242.5, "PBE0-D3(BJ)": 231.4, "r²SCAN-D4": 236.7, "ωB97M(2)": 239.4, "CCSD(T)": 240.5}], "agreement": {"margin": 4.0, "all methods": {"on_each_member's_sign": {"agree": 3, "disagree": 0}, "on_each_pair's_order": {"agree": 3, "disagree": 0}}, "PBE0-D3(BJ) against ωB97M-V": {"on_each_member's_sign": {"agree": 3, "disagree": 0}, "on_each_pair's_order": {"agree": 3, "disagree": 0}, "mean_difference": -9.83, "mean_absolute_difference_as_percent_of_the_mean_size": 4.3, "mean_absolute_difference_in_changes_between_members_as_percent_of_their_mean_size": 7.6}, "r²SCAN-D4 against ωB97M-V": {"on_each_member's_sign": {"agree": 3, "disagree": 0}, "on_each_pair's_order": {"agree": 3, "disagree": 0}, "mean_difference": -3.03, "mean_absolute_difference_as_percent_of_the_mean_size": 4.4, "mean_absolute_difference_in_changes_between_members_as_percent_of_their_mean_size": 15.7}, "ωB97M(2) against ωB97M-V": {"on_each_member's_sign": {"agree": 3, "disagree": 0}, "on_each_pair's_order": {"agree": 3, "disagree": 0}, "mean_difference": -2.97, "mean_absolute_difference_as_percent_of_the_mean_size": 1.3, "mean_absolute_difference_in_changes_between_members_as_percent_of_their_mean_size": 1.4}, "CCSD(T) against ωB97M-V": {"on_each_member's_sign": {"agree": 3, "disagree": 0}, "on_each_pair's_order": {"agree": 3, "disagree": 0}, "mean_difference": -5.9, "mean_absolute_difference_as_percent_of_the_mean_size": 2.6, "mean_absolute_difference_in_changes_between_members_as_percent_of_their_mean_size": 7.5}}}, {"quantity": "the length of the bond that breaks, in Å", "methods_and_checks": ["Relaxed in PBE0-D3(BJ), in the DFT code. On 33 measured gas-phase bond lengths, PBE0-D3(BJ) is off by a mean of 0.009 Å (0.5%), and passes the marks that were set beforehand."], "members": [{"member": "InH3", "PBE0-D3(BJ)": 1.725}, {"member": "InH2", "PBE0-D3(BJ)": 1.758}, {"member": "InH", "PBE0-D3(BJ)": 1.851}]}]}